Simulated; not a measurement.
{"formula": "La5BiAs4", "space_group": "I4/mmm", "property": "relaxed structure and formation energy", "method": {"name": "r²SCAN+rVV10", "program": "dft"}, "notes": ["A learned potential took the relaxation's first steps, and DFT finished it. No distortion of lower symmetry was looked for, except any that an order of spins or orbitals brings, so the crystal may be unstable against one.", "The values with spin–orbit coupling rest on a further run, with no atom moved. All the others leave it out.", "The hull is built from a list of measured and predicted phases of these elements, in the same method. Most of those were relaxed by a learned potential and then loosely by DFT, which in a few left the potential's cell as it was.", "Without spin–orbit coupling, which lowers free atoms of Tl, Pb, Bi and Po, the cohesive energy is too high.", "The states at the Fermi level are averaged over about 0.1 eV.", "A label such as La1 counts that element's sites, in the structure's order.", "The formation energy is relative to double hcp La, rhombohedral Bi and grey As.", "Our list of phases has no other structure of this formula, so none was compared."], "structure": {"cell": {"a": 4.438, "c": 31.304}, "sites": [["La", "2a", 0, 0, 0], ["La", "4e", 0, 0, 0.2005], ["La", "4e", 0, 0, 0.3954], ["Bi", "2b", 0, 0, 0.5], ["As", "4e", 0, 0, 0.1016], ["As", "4e", 0, 0, 0.2986]], "relaxed_in": "r²SCAN+rVV10", "before_relaxation": {"source": "a calculated one from the Alexandria database", "space_group": "I4/mmm", "cell": {"a": 4.452, "c": 31.373}, "sites": [["La", "2a", 0, 0, 0], ["La", "4e", 0, 0, 0.2005], ["La", "4e", 0, 0, 0.3951], ["Bi", "2b", 0, 0, 0.5], ["As", "4e", 0, 0, 0.1016], ["As", "4e", 0, 0, 0.2985]]}}, "values": {"formation_energy_eV_per_atom": -1.691, "energy_above_hull_meV_per_atom": 38, "cohesive_energy_eV_per_atom": 5.28, "band_gap_eV": 0.0, "states_at_fermi_level_per_eV_per_atom": 0.06, "unenhanced_sommerfeld_coefficient_mJ_per_K2_per_mol_of_atoms": 0.14, "density_g_per_cm3": 6.48, "volume_Å3_per_atom": 30.83, "magnetic_order": "none", "formation_energy_with_spin_orbit_eV_per_atom": -1.695, "band_gap_with_spin_orbit_eV": 0.0, "states_at_fermi_level_with_spin_orbit_per_eV_per_atom": 0.09, "dimensions_of_bonding": 3, "is_polar": false, "nearest_neighbours_Å": {"La–As": 3.03, "La–Bi": 3.14}, "neighbours": {"La1": "4 Bi at 3.14 Å and 2 As at 3.18 Å", "La2": "6 As (1 at 3.07, 1 at 3.10 and 4 at 3.14 Å) [LaAs₆ octahedron]", "La3": "5 As (1 at 3.03 and 4 at 3.14 Å) and 1 Bi at 3.27 Å", "Bi": "6 La (4 at 3.14 and 2 at 3.27 Å) [octahedron]", "As1": "6 La (1 at 3.10, 4 at 3.14 and 1 at 3.18 Å)", "As2": "6 La (1 at 3.03, 1 at 3.07 and 4 at 3.14 Å)"}, "lowest_mixture_of_other_formulas": [{"formula": "LaAs", "space_group": "Fm-3m", "share_of_atoms": 0.8, "formation_energy_eV_per_atom": -1.834, "structure_is_from": "the Materials Project"}, {"formula": "LaBi", "space_group": "Fm-3m", "share_of_atoms": 0.2, "formation_energy_eV_per_atom": -1.305, "structure_is_from": "the Materials Project"}], "energy_above_that_mixture_meV_per_atom": 38}, "notes_on_the_results": {"notes": ["Through its 2 As, La1 shares corners with 10 La (La–As–La 92 to 180°). Through its 6 As, La2 shares edges with 12 La, and corners with 6 La (La–As–La 179 to 180°). Through its 5 As, La3 shares edges with 8 La, and corners with 9 La (La–As–La 92 to 180°). That count leaves out Bi.", "No lower state came from starting with parallel spins.", "It has no gap, as the valence and conduction bands overlap, by at least 0.23 eV.", "With spin–orbit coupling it has no gap, as the valence and conduction bands overlap by at least 0.19 eV. Without it there is none, as they overlap by at least 0.23 eV. The two overlaps come from different k-points, so a change in them needn't all be the coupling's."], "on_the_method": {"known_error": "On compounds with a large volume per atom in our tests, it missed measured formation enthalpies by 0.06 eV per atom and volumes by 1.7% on average. Its competing phases and elements may have used any of our builds. Put on one zero, their energies agreed within 0.13 meV per atom in nine of ten, but about one magnetic run in fifty ended in another state."}}, "run_times": {"relaxation_and_ground_state": ["The learned potential PET-MAD, first guess at the structure, which DFT may not use (10 atoms): 11 s on 4 vCPUs (AMD EPYC).", "r²SCAN+rVV10 single point, 5 runs (10 atoms): from 20 s (25 k-points, spin-polarised) to 38 s (288 k-points) on 4 vCPUs (Intel Xeon), summing to 2.4 min.", "r²SCAN+rVV10 relaxation (10 atoms, 144 k-points, 5 steps): 18 s on 16 vCPUs (Intel Xeon).", "r²SCAN+rVV10 single point with band energies, 2 runs (10 atoms, 243 k-points): 11 s (bands at 246 k-points) and 28 s (bands at 91 k-points) on 16 vCPUs.", "r²SCAN+rVV10 single point with band energies (10 atoms, 243 k-points, bands at 10 k-points): 33 s on 4 vCPUs (Intel Xeon).", "r²SCAN+rVV10 single point with density of states (10 atoms, 81 k-points, 648-point k-mesh for the density of states): 14 s on 16 vCPUs (Intel Xeon).", "r²SCAN+rVV10+SOC single point with density of states (10 atoms, 81 k-points, 648-point k-mesh for the density of states): 32 s on 16 vCPUs (Intel Xeon).", "r²SCAN+rVV10+SOC single point with band energies (10 atoms, 81 k-points, bands at 10 k-points): 16 s on 16 vCPUs (Intel Xeon).", "Together these used 44 vCPU-minutes."]}}